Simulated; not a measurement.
{"formula": "Sc5Ga2Sb", "space_group": "I4/mcm", "property": "relaxed structure and formation energy", "method": {"name": "r²SCAN", "program": "dft", "known_error": "On alloys and other crystals with few anions or none in our tests, it missed measured formation enthalpies by 0.05 eV per atom and volumes by 1.5% on average. Its competing phases and elements may have used any of our builds. Put on one zero, their energies agreed within 0.13 meV per atom in nine of ten, but about one magnetic run in fifty ended in another state."}, "notes": ["A learned potential took the relaxation's first steps, and DFT finished it. No distortion of lower symmetry was looked for, except any that an order of spins or orbitals brings, so the crystal may be unstable against one.", "The values with spin–orbit coupling rest on a further run, with no atom moved and the spins started along c. All the others leave it out.", "The hull is built from a list of measured and predicted phases of these elements, in the same method. Most of those were relaxed by a learned potential and then loosely by DFT, which in a few left the potential's cell as it was.", "In our tests the cohesive energies of 22 transition metals missed by 0.4 eV per atom on average, and a compound carries its elements' errors in proportion.", "The states at the Fermi level are averaged over about 0.1 eV.", "A label such as Sc1 counts that element's sites, in the structure's order.", "The formation energy is relative to hcp Sc (ferromagnetic in r²SCAN, unlike the real metal; the moments lower that metal by about 40 meV per Sc atom), α-Ga and rhombohedral Sb.", "Our list of phases has no other structure of this formula, so none was compared."], "caution": "Some of these results are doubtful; see the notes after them.", "values": {"formation_energy_eV_per_atom": -0.731, "energy_above_hull_meV_per_atom": 9, "cohesive_energy_eV_per_atom": 4.28, "band_gap_eV": 0.0, "states_at_fermi_level_per_eV_per_atom": 0.83, "unenhanced_sommerfeld_coefficient_mJ_per_K2_per_mol_of_atoms": 1.95, "density_g_per_cm3": 4.7, "volume_Å3_per_atom": 21.48, "magnetic_order": "ferromagnetic", "kind_of_order_is_decided_in_this_method": true, "net_moment_μB_per_formula_unit": 2.05, "formation_energy_with_spin_orbit_eV_per_atom": -0.73, "band_gap_with_spin_orbit_eV": 0.0, "states_at_fermi_level_with_spin_orbit_per_eV_per_atom": 0.83, "dimensions_of_bonding": 3, "is_polar": false, "nearest_neighbours_Å": {"Ga–Ga": 2.74, "Sc–Ga": 2.83, "Sc–Sb": 3.06}, "neighbours": {"Sc1": "4 Ga at 2.87 Å, 2 Sb at 3.19 Å and 8 Sc at 3.32 Å", "Sc2": "3 Ga (1 at 2.83 and 2 at 2.84 Å), 2 Sb at 3.06 Å and 6 Sc at 3.26 to 3.58 Å", "Ga": "1 Ga at 2.74 Å and 8 Sc (2 at 2.83, 4 at 2.84 and 2 at 2.87 Å)", "Sb": "10 Sc (8 at 3.06 and 2 at 3.19 Å)"}, "lowest_mixture_of_other_formulas": [{"formula": "Sc10Ga3Sb3", "space_group": "P-62m", "share_of_atoms": 0.667, "formation_energy_eV_per_atom": -0.806, "structure_is_from": "Alexandria"}, {"formula": "Sc3Ga2", "space_group": "I4/mcm", "share_of_atoms": 0.208, "formation_energy_eV_per_atom": -0.643, "structure_is_from": "the Materials Project"}, {"formula": "Sc2Ga", "space_group": "P6_3/mmc", "share_of_atoms": 0.125, "formation_energy_eV_per_atom": -0.543, "structure_is_by_analogy": true}], "energy_above_that_mixture_meV_per_atom": 9}, "structure": {"cell": {"a": 7.339, "c": 12.759}, "sites": [["Sc", "4c", 0, 0, 0], ["Sc", "16l", 0.161, 0.661, 0.1447], ["Ga", "8h", 0.368, 0.868, 0], ["Sb", "4a", 0, 0, 0.25]], "relaxed_in": "r²SCAN", "before_relaxation": {"source": "a calculated one from the Alexandria database", "space_group": "I4/mcm", "cell": {"a": 7.408, "c": 12.587}, "sites": [["Sc", "4c", 0, 0, 0], ["Sc", "16l", 0.1575, 0.6575, 0.1453], ["Ga", "8h", 0.3622, 0.8622, 0], ["Sb", "4a", 0, 0, 0.25]]}}, "notes_on_the_results": {"notes": ["The relaxed crystal is itself among the listed phases, one from Alexandria.", "DFT often gives a metal weak moments that the real one lacks, so this one's may not be real."]}, "run_times": {"relaxation_and_ground_state": ["The learned potential PET-MAD, first guess at the structure, which DFT may not use (16 atoms): 12 s on 4 vCPUs (AMD EPYC).", "r²SCAN single point, 3 runs (16 atoms): from 14 s (147 k-points, light settings) to 30 s (128 k-points, spin-polarised, light settings) on 4 vCPUs (AMD EPYC), summing to 62 s.", "r²SCAN single point, 13 runs (spin-polarised): from 10 s to 63 s (both of those: 16 atoms, 147 k-points, light settings) on 16 vCPUs (AMD EPYC), summing to 6.6 min.", "r²SCAN relaxation, 3 runs (spin-polarised): from 21 s (16 atoms, 5×5×5 k-mesh, 4 steps) to 2.3 min (32 atoms, 75 k-points, 5 steps) on 16 vCPUs (AMD EPYC), summing to 3.7 min.", "r²SCAN single point, 4 runs (16 atoms, 147 k-points, spin-polarised, light settings): 65 to 87 s each on 16 vCPUs (AMD EPYC), summing to 5.1 min.", "r²SCAN single point with band energies (16 atoms, 256 k-points, bands at 70 k-points, spin-polarised): 38 s on 16 vCPUs (AMD EPYC).", "r²SCAN single point with density of states (16 atoms, 75 k-points, 600-point k-mesh for the density of states, spin-polarised): 20 s on 16 vCPUs (AMD EPYC).", "r²SCAN+SOC single point with density of states (16 atoms, 75 k-points, 600-point k-mesh for the density of states): 55 s on 16 vCPUs (AMD EPYC).", "Together these used 4.7 vCPU-hours."]}}